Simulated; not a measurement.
{"step": "Si3H8* + Br* → SiH3SiH2SiH2* + HBr*", "covered_by": "Br*, 10 in the cell, or 6.5 a nm²", "face": "NbSi₂(10-12)", "about": "Part of a network of reactions for the thermal atomic layer deposition of NbSi2 on itself. The slab was cut from the crystal at rev-vdW-DF2's lattice (a = 4.810, c = 6.607 Å), and is 7.6 Å thick, with its lowest 52% of atoms held and Si outermost. In rev-vdW-DF2 it had the lowest surface energy, by only 1 to 3%, of 24 endings of 6 low-index faces that aren't polar, each in its smallest cell, at chemical potentials midway between those of the film's equilibria with its two neighbouring solids. In rev-vdW-DF2's tests of this slab with Cl, CO and an adatom, a finer k-mesh than the energies' moved an energy of adsorption by up to 0.006 eV (0.5%), a wider cell (where the site was the same) by 0.01 eV (1.0%), and more held layers by 0.03 eV (2.5%), where the percentages are of those energies' mean size.", "method": "Plane-wave PAW DFT in our DFT code. rev-vdW-DF2 made the structures and vibrations, from starts that learned potentials proposed, and r²SCAN+rVV10, optB88-vdW and RPBE are single points on those structures. optB88-vdW is close kin to rev-vdW-DF2, so their agreement shows little. RPBE has no dispersion, so it binds large fragments too weakly, to the slab and to each other. A star marks what is adsorbed. Energies are electronic, with no zero-point energy unless they say so. PET-MAD ran with D3 dispersion. The slab is Nb27Si60, with its lowest 45 atoms held, in a cell of 1.53 nm² by 27.5 Å, with a dipole correction. Its k-mesh is 2×2 shifted for structures and 3×3 shifted for energies, which are extrapolated from a Gaussian smearing of 0.2 eV. Each energy had a search for lower electronic states. rev-vdW-DF2's also tested for a magnet, and the other methods have spin only where it found one. In a bond or a structure the slab's atoms are marked (s) and the layer's (l), and z is from the slab's highest atom under the layer alone. Atoms count as bonded within 1.22 times the sum of their covalent radii plus 0.1 Å, and hollows of different stacking aren't told apart. Wavenumbers are with the slab held still, so by the reduced mass the stretch of a bond to one of its atoms is too low, by up to about half where that atom is much the lighter. The layer is held still too, so the stretch of a heavy atom's bond to one of its light atoms can be several times too low. The layer's copies are spectators, and whatever the equation names is added to them. Every structure has that same count, which stay whole on the slab but are arranged anew, and its energy is taken against the layer alone, as its own search arranged it, which needn't be the lowest way. What is added can squeeze the spectators into the rest of a small cell, which can cost more than on a wide face at this coverage. Only a metal atom that is added, bare or in a complex, may bond to spectators, and not if one of its ligands is their like. Any other bond to one counts as another species, and so as another step. Whether such a layer would form, or last at a process's temperature, isn't tested here. Each reactant and product is at its lowest found, in a cell of its own with the whole layer. But Si3H8* was sought by landing the free molecule, so a lower form may lie behind a barrier. A path may pass through such a form, and the values still count from the given one.", "the_layer_alone_in_rev-vdW-DF2": {"copies_by_their_bonds": {"Br to 1 Nb and 1 Si": 6, "Br to 1 Si": 3, "Br to 1 Nb and 2 Si": 1}, "it_rebuilds_the_face": "It moves atoms of the slab by up to about 1.2 Å."}, "search": "The learned potential PET-MAD began 18 scans and 40 guesses with the bonds half made, tried tops in 112 further arrangements of the spectators, and refined the lowest. DFT tried 2 of its lowest paths, and a lower one may exist. Moves between sites, of the spectators too, are taken to be faster than the step.", "known_errors": ["Against 15 barriers of small molecules on Ru, Rh, Ir and NiAl, derived from measurements (three are those of functionals that match molecular beams, one of them RPBE), the mean absolute error was 0.41 eV (46% of the mean size) in rev-vdW-DF2, 0.50 (55%) in r²SCAN+rVV10, 0.35 (39%) in optB88-vdW and 0.16 (18%) in RPBE. On average rev-vdW-DF2 put the 7 from the gas 0.56 eV (77%) too low, the 5 splittings on the surface 0.29 eV (31%) too low and the 3 recombinations 0.28 eV (22%) too high. In rev-vdW-DF2, 29 differences between them of over 0.2 eV (0.87 on average) were 58% off, and 86% had the right sign. So rev-vdW-DF2 missed our pass mark (0.2 eV and 25%, with differences under 50% off and 85% right in sign). RPBE met it. Trends between faces are barely tested. No measured case had a halogen, a precursor or a large ligand, or was on Mo or a silicide.", "That check is of clean faces. Among spectators only two values were checked, water's binding among O on Ru and CO's barrier to burning among O on Rh (with 0.44 of a layer, against the measured 0.5), and the mean absolute error was 0.18 eV (20% of the mean size) in rev-vdW-DF2, 0.33 (37%) in r²SCAN+rVV10, 0.18 (21%) in optB88-vdW and 0.27 (30%) in RPBE. These are too few for a pass.", "A lower arrangement may exist. A fragment that is no step's reactant has seldom had such a start.", "Of 161 random states and tops on covered faces, a search twice as long from another seed found one lower by over 0.1 eV for 29 (18%), by 1.12 eV at most, and only a higher one for 25. It found one for 1 of the 2 that had none.", "In 14 random cases with no spin in the narrower cells, VASP's r²SCAN+rVV10 gave the saddles' heights over their two ends within 0.008 eV of this program's on average (1.0% of their mean size), and 0.04 eV at worst."], "outcome": "On the lowest proposed path DFT couldn't converge this step's saddle, so the barrier is only an estimate, which may be too high or too low. The top is no stationary point: DFT relaxed it with its reacting coordinates held where PET-MAD's path was highest, and with springs on any other bond within the adsorbate that was about to part. ", "reaction_energy_eV": {"covered": {"rev-vdW-DF2": 0.44, "r²SCAN+rVV10": 0.43, "optB88-vdW": 0.65, "RPBE": 0.72, "range": "0.29 eV, 52% of their mean size (0.22 eV without RPBE)", "signs": "agree"}, "clean": {"rev-vdW-DF2": 0.98, "r²SCAN+rVV10": 1.05, "optB88-vdW": 0.81, "RPBE": 0.71}}, "in_rev-vdW-DF2": {"apart": {"Si3H8*": "it lies clear of the slab", "Br*": "Br to 1 Nb and 1 Si", "HBr*": "it lies clear of the slab", "SiH3SiH2SiH2*": "Si to 2 Nb and 1 Si; H to 1 Nb (×2)"}, "at_the_top": {"bonds_to_the_slab_Å": {"Si1–Si(s)": [2.54], "Si1–Nb(s)": [2.75], "H2–Si(s)": [1.64], "H3–Nb(s)": [1.91]}, "own_bonds_Å": {"Si1–H2": 1.75, "Si1–H3": 1.69, "Si1–H4": 1.87, "Si1–Si5": 2.38, "Si5–H6": 1.5, "Si5–H7": 1.5, "Si5–Si8": 2.35, "Si8–H9": 1.49, "Si8–H10": 1.49, "Si8–H11": 1.49, "H4–Br12": 1.61}, "bader_charge_e": -0.59, "bader_charges_e": {"Si1": 0.69, "Si5": 1.34, "Si8": 1.99, "Br12": -0.28}, "work_function_eV": {"the_layer_alone": 4.99, "with_it": 5.2}, "wavenumbers_cm-1": "244i 38 56 61 69 78 86 115 143 152 183 338 376 422 438 472 480 529 573 637 640 650 687 836 875 910 914 965 1145 1348 1459 2124 2142 2147 2160 2166", "to_the_nearest_spectators_Å": ["H9–Br(l) 3.19", "H2–Br(l) 3.27", "Si1–Br(l) 3.37"]}}, "notes": ["Si3H8* is bound differently on the clean face (Si to 2 Nb and 1 Si (×2); H to 1 Nb (×4); Si to 1 Si), so the two faces' values are of unlike states.", "The clean face's top is no saddle."], "doubts": ["Some of these results are doubtful; see the notes after them."], "notes_on_the_results": {"doubts": ["Si3H8*, with the layer, moves an atom of the slab by about 1.21 Å, so it doesn't simply lie on the face as that was cut.", "In rev-vdW-DF2 1 of 5 starts of Si3H8* didn't stay as they were. The lowest of those became SiH3SiH2SiH2* + H*, 0.05 eV above the given state, which may be short-lived.", "In rev-vdW-DF2 2 of 5 starts of Si3H8* on the clean face didn't stay as they were. The lowest of those became SiH3SiH2* + SiH2* + H*, 0.49 eV below the given state, which may be short-lived.", "On PET-MAD 33 of 112 starts of Si3H8* on the clean face broke up, so it may split as it lands. Its state is only the lowest that stayed whole.", "Br*, with the layer, moves an atom of the slab by about 1.21 Å, so it doesn't simply lie on the face as that was cut.", "HBr*, with the layer, moves an atom of the slab by about 1.21 Å, so it doesn't simply lie on the face as that was cut.", "SiH3SiH2SiH2*, with the layer, moves an atom of the slab by about 1.25 Å, so it doesn't simply lie on the face as that was cut.", "In rev-vdW-DF2 1 of 4 starts of SiH3SiH2SiH2* didn't stay as they were. The lowest of those became SiH3SiH2SiH* + H*, 0.11 eV below the given state, which may be short-lived.", "In rev-vdW-DF2 2 of 6 starts of SiH3SiH2SiH2* on the clean face didn't stay as they were. The lowest of those became SiH2SiH2* + SiH3*, 0.62 eV below the given state, which may be short-lived.", "The top, with the layer, moves an atom of the slab by about 1.28 Å, so it doesn't simply lie on the face as that was cut."]}, "run_times": ["a search for a fragment's layers with the learned potential PET-MAD (109 atoms): 3,248 s on 16 vCPUs (AMD EPYC).", "anneals by molecular dynamics, and relaxations with a learned potential, and not DFT (97 atoms): 101 s on one shared H100.", "relaxations with a learned potential, and not DFT (97 atoms): 2 s on one shared H100.", "rev-vdW-DF2 relaxation of a slab in our DFT code, 5 runs (97 atoms): 84 to 314 s each on 16 vCPUs (AMD EPYC, Intel Xeon).", "rev-vdW-DF2 single point on a slab in our DFT code, with a search for lower electronic states, 4 runs (97 to 109 atoms): 22 to 611 s each on 16 vCPUs (AMD EPYC, Intel Xeon).", "a search for a fragment's poses with the learned potential PET-MAD (98 atoms): 1,390 s on 16 vCPUs (AMD EPYC).", "a search for a step's saddles with the learned potential PET-MAD, 2 runs (99 to 109 atoms): 1,692 to 2,089 s each on 16 vCPUs (AMD EPYC, Intel Xeon).", "a search for a fragment's poses among spectators with the learned potential PET-MAD (108 atoms): 1,365 s on 16 vCPUs (AMD EPYC).", "rev-vdW-DF2 search for a saddle and its ends in our DFT code, with the learned potential PET-MAD choosing the steps (109 atoms): 1,379 s on 16 vCPUs (AMD EPYC).", "r²SCAN+rVV10 single point on a slab in our DFT code, with a search for lower electronic states, 2 runs (97 to 109 atoms): 157 to 191 s each on 16 vCPUs (AMD EPYC).", "optB88-vdW single point on a slab in our DFT code, with a search for lower electronic states, 2 runs (97 to 109 atoms): 45 to 70 s each on 16 vCPUs (AMD EPYC).", "RPBE single point on a slab in our DFT code, with a search for lower electronic states, 2 runs (97 to 109 atoms): 41 to 65 s each on 16 vCPUs (AMD EPYC).", "rev-vdW-DF2 force constants of an adsorbate by finite differences in our DFT code, 2 runs (109 atoms): 490 to 507 s each on 16 vCPUs (AMD EPYC)."]}